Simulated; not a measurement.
{"formula": "NaI", "space_group": "Fm-3m", "property": "relaxed structure and ground state", "method": {"name": "r²SCAN0", "program": "dft", "in_general": "The crystal is relaxed with density functional theory in a plane-wave PAW code, using r²SCAN0, a hybrid of r²SCAN with a quarter of exact exchange, with spin. DFT starts from a learned potential's guess (PET-MAD or PET-OMat) where that lies near the starting structure, and from the starting structure too where the guess goes far. A few collinear magnetic orders are tried wherever a moment survives, and the relaxation keeps the starting symmetry unless such an order lowers it. All this is at 0 K, for perfectly ordered crystals, without zero-point energy, spin–orbit coupling, a Hubbard U or long-range dispersion forces. Here r²SCAN relaxes each crystal first and searches its magnetic orders. r²SCAN0 then relaxes it again on a coarser k-mesh, and its energy is corrected to the usual mesh by the change that r²SCAN shows between the two. In HSE06, where we tested it, that leaves an error of about 2 meV per atom in an insulator, and up to 20 in a metal. Where both functionals give a crystal no moments and a gap of over 0.15 eV, and r²SCAN shows that the coarser mesh displaces its structure, that is corrected in the same way.", "caveats": ["Spin–orbit coupling, which is left out, may narrow this gap. In our tests on 207 iodides, pooled over methods from PBE and r²SCAN to hybrids and G₀W₀, it took 0.2 eV off the gap in the median, and up to 0.5."]}, "structure": {"cell": {"a": 6.454}, "sites": [["Na", "4a", 0, 0, 0], ["I", "4b", 0.5, 0.5, 0.5]], "relaxed_in": "r²SCAN0", "starting_structure": "a measured one from the Crystallography Open Database", "before_relaxation": {"space_group": "Fm-3m", "cell": {"a": 6.473}, "sites": [["Na", "4a", 0, 0, 0], ["I", "4b", 0.5, 0.5, 0.5]]}}, "values": {"volume_Å3_per_atom": 33.6, "density_g_per_cm3": 3.7, "formation_energy_eV_per_atom": -1.553, "band_gap_eV": 5.83, "least_direct_gap_eV": 5.83, "magnetic_order": "none"}, "measured": ["Measured at an unlisted temperature: a = 6.473 Å (Wyckoff, Crystal Structures, volume 1, 1963; COD 9008681). The relaxed volume is 0.9% smaller."], "notes_on_the_results": {"notes": ["Relaxed NaI: space group Fm-3m, 2 atoms in the primitive cell, 33.60 Å³ per atom, 3.70 g/cm³", "Neighbours: Na has 6 I at 3.23 Å [NaI₆ octahedron]. I has 6 Na at 3.23 Å.", "Formation energy: −1.553 eV per atom, from bcc Na (space group Im-3m) and solid I₂ (space group Cmce).", "Magnetism: no moments.", "r²SCAN had relaxed the crystal to 33.71 Å³ per atom.", "Band gap (r²SCAN0): 5.83 eV, direct, at Γ. Spin–orbit coupling, which is left out, may narrow this gap. In our tests on 207 iodides, pooled over methods from PBE and r²SCAN to hybrids and G₀W₀, it took 0.2 eV off the gap in the median, and up to 0.5. On this structure r²SCAN's gap is 4.46 eV, and direct."]}, "run_times": {"this_calculation": ["r²SCAN single point, 4 runs (2 atoms): from 1 s (8×8×8 k-mesh) to 4 s (4×4×4 k-mesh) on 4 vCPUs, summing to 9 s.", "r²SCAN relaxation (2 atoms, 5×5×5 k-mesh, 4 steps): 2 s on 4 vCPUs (Intel Xeon 6975P-C).", "r²SCAN0 relaxation (2 atoms, 4×4×4 k-mesh, 3 steps): 7 s on 16 vCPUs (Intel Xeon).", "r²SCAN single point with band energies, 2 runs (2 atoms, 5×5×5 k-mesh): 1 s (bands at 2 k-points) and 6 s (bands at 47 k-points) on 4 vCPUs (Intel Xeon).", "r²SCAN0 single point (2 atoms, 4×4×4 k-mesh): 7 s on 16 vCPUs (Intel Xeon).", "Together these used 4.9 vCPU-minutes."]}}